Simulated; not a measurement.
{"formula": "Ru3Sn7", "space_group": "Im-3m", "property": "relaxed structure and ground state", "method": {"name": "r²SCAN0", "program": "dft", "in_general": "The crystal is relaxed with density functional theory in a plane-wave PAW code, using r²SCAN0, a hybrid of r²SCAN with a quarter of exact exchange, with spin. DFT starts from a learned potential's guess (PET-MAD or PET-OMat) where that lies near the starting structure, and from the starting structure too where the guess goes far. A few collinear magnetic orders are tried wherever a moment survives, and the relaxation keeps the starting symmetry unless such an order lowers it. All this is at 0 K, for perfectly ordered crystals, without zero-point energy, spin–orbit coupling, a Hubbard U or long-range dispersion forces. Here r²SCAN relaxes each crystal first and searches its magnetic orders. r²SCAN0 then relaxes it again on a coarser k-mesh, and its energy is corrected to the usual mesh by the change that r²SCAN shows between the two. In HSE06, where we tested it, that leaves an error of about 2 meV per atom in an insulator, and up to 20 in a metal. Where both functionals give a crystal no moments and a gap of over 0.15 eV, and r²SCAN shows that the coarser mesh displaces its structure, that is corrected in the same way."}, "structure": {"cell": {"a": 9.303}, "sites": [["Ru", "12e", 0.3451, 0, 0], ["Sn", "12d", 0.25, 0, 0.5], ["Sn", "16f", 0.1605, 0.1605, 0.1605]], "relaxed_in": "r²SCAN0", "starting_structure": "a measured one from the Crystallography Open Database", "before_relaxation": {"space_group": "Im-3m", "cell": {"a": 9.353}, "sites": [["Ru", "12e", 0.3451, 0, 0], ["Sn", "12d", 0.25, 0, 0.5], ["Sn", "16f", 0.1611, 0.1611, 0.1611]]}}, "values": {"volume_Å3_per_atom": 20.13, "density_g_per_cm3": 9.36, "formation_energy_eV_per_atom": -0.264, "band_gap_eV": 0.0, "magnetic_order": "none"}, "measured": ["Measured at an unlisted temperature: a = 9.353 Å (Eriksson and Lanner, Acta Crystallographica E, 2001; COD 2200583). The relaxed volume is 1.6% smaller. In the measured cell, the relaxed fractional coordinates put every atom within 0.01 Å of its measured place."], "notes_on_the_results": {"notes": ["Relaxed Ru₃Sn₇: space group Im-3m, 20 atoms in the primitive cell, 20.13 Å³ per atom, 9.36 g/cm³", "Neighbours: Ru has 8 Sn (4 at 2.72 and 4 at 2.74 Å) and 1 Ru at 2.88 Å. Sn1 has 4 Ru at 2.74 Å and 4 Sn at 3.29 Å. Sn2 has 3 Ru at 2.72 Å and 4 Sn (1 at 2.88 and 3 at 2.99 Å).", "Formation energy: −0.264 eV per atom, from hcp Ru (space group P6_3/mmc) and grey Sn (space group Fd-3m).", "Magnetism: no moments. No lower state with moments came from a search in r²SCAN, or from a start with high spins in r²SCAN0.", "r²SCAN had relaxed the crystal to 20.74 Å³ per atom.", "Band gap (r²SCAN0): none, as the valence and conduction bands overlap, by at least 0.55 eV."]}, "run_times": {"this_calculation": ["r²SCAN single point, 7 runs (20 atoms): from 11 s (3×3×3 k-mesh) to 28 s (6×6×6 k-mesh) on 4 vCPUs, summing to 1.9 min.", "r²SCAN relaxation, 2 runs (20 atoms, 4 steps): 8 s (4×4×4 k-mesh) and 9 s (5×5×5 k-mesh) on 16 vCPUs (AMD EPYC).", "r²SCAN0 single point (20 atoms, 3×3×3 k-mesh): 38 s on 16 vCPUs (AMD EPYC).", "r²SCAN0 single point (20 atoms, 3×3×3 k-mesh, spin-polarised): 52 s on 32 vCPUs (Intel Xeon).", "r²SCAN0 single point (20 atoms, 3×3×3 k-mesh, spin-polarised): 1.9 min on 32 vCPUs (AMD EPYC).", "r²SCAN0 single point (20 atoms, 32 k-points): 3.2 min on 16 vCPUs (Intel Xeon).", "r²SCAN0 relaxation (20 atoms, 3×3×3 k-mesh, 6 steps): 2.8 min on 16 vCPUs (AMD EPYC).", "r²SCAN single point with band energies (20 atoms, 5×5×5 k-mesh, bands at 29 k-points): 14 s on 16 vCPUs (AMD EPYC).", "r²SCAN0 single point with band energies (20 atoms, 32 k-points, bands at 6 k-points): 3.4 min on 16 vCPUs (AMD EPYC).", "Together these used 4.4 vCPU-hours."]}}